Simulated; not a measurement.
{"formula": "TlBiVI6", "space_group": "P312", "property": "band gap", "method": {"name": "HSE06, without phonons or spin–orbit coupling, but for the values that name the coupling", "program": "dft", "known_error": "In our tests on 44 magnetic insulators of 3d metals, HSE06 missed the measured gap, mostly an edge of absorption, by 0.7 eV on average, and was usually too wide."}, "notes": ["Whether the gap is direct is judged in the zone of the magnetic cell, which is twice as large as the crystal's primitive cell and folds its bands.", "Excitations within a partly filled d shell can absorb light far below this gap.", "That is with the moments along c, and is only an estimate, since a magnet's band edges may be other states in the two methods.", "The remaining notes are on the crystal's structure and ground state.", "r²SCAN+U+rVV10 can choose the wrong magnetic order, or give one to a crystal that really has none."], "caution": "The crystal's structure or ground state is in some doubt; see the notes after the results.", "values": {"band_gap_eV": 2.76, "gap_type": "indirect", "least_direct_gap_eV": 2.79, "band_gap_with_spin_orbit_eV": 1.89, "sizes_of_the_largest_moments_within_atomic_spheres_μB": {"V": 2.69}}, "structure": {"cell": {"a": 7.641, "c": 7.368}, "sites": [["Tl", "1a", 0, 0, 0], ["Bi", "1d", "1/3", "2/3", 0.5], ["V", "1f", "2/3", "1/3", 0.5], ["I", "6l", 0.3758, 0.0208, 0.2675]], "relaxed_in": "r²SCAN+U+rVV10 (U = 1 eV on V)", "starting_structure": "a calculated one from the Alexandria database"}, "ground_state": {"method": "r²SCAN+U+rVV10", "program": "dft", "energy_above_hull_meV_per_atom": 45, "band_gap_eV": 2.22, "band_gap_with_spin_orbit_eV": 1.35, "magnetic_order": "antiferromagnetic"}, "notes_on_the_results": {"notes": ["The gap with spin–orbit coupling is HSE06's, less the 0.87 eV that the coupling takes from the gap in r²SCAN+U+rVV10 on this structure.", "The remaining notes are on the crystal's structure and ground state.", "The spins lie 7.4 Å or more apart and hardly couple, so they would be paramagnetic at all but the lowest temperatures.", "The ground state's band edges weren't searched for again with spin–orbit coupling, so its gap with that may be too wide."]}, "run_times": {"this_property": ["HSE06 single point with band energies (18 atoms, 12 k-points, bands at 6 k-points, spin-polarised): 2.8 min on 32 vCPUs (Intel Xeon)."]}}